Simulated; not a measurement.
{"formula": "Fe3GaAl2", "space_group": "Pmmm", "property": "Bader charges", "method": {"name": "r²SCAN, with Bader's analysis of the density", "program": "our DFT code", "known_error": "In our tests on over 100 crystals, our DFT code's and VASP's mean charges of an element differed by 0.01 e in the median, and by about 0.3 e at most, in perchlorates, where our DFT code's match a calculation with all the electrons."}, "notes": ["Sites are numbered by element in the order of the structure's list, and are given only where an element's atoms differ by 0.05 e or more.", "A Bader charge is not an oxidation state: in a salt it's usually smaller, and in an alloy it also counts how the atoms share the space.", "Our own script averages the atoms' charges, and gives any maximum of the density on a bond between two like atoms of a non-metal or metalloid to those atoms.", "Electrons between the atoms, as in an electride, count as an atom's unless the density has a maximum there.", "The remaining notes are on the crystal's structure and ground state.", "r²SCAN puts the magnetic metals Cr, Fe and Co too low in energy beside many of their compounds, so one that has been made can seem unstable, most of all where that element is among its competing phases.", "r²SCAN can give a metal moments that are too large, or that the real one lacks, and can choose the wrong order."], "caution": "The crystal's structure or ground state is in some doubt; see the notes after the results.", "values": {"mean_charges_e": {"Fe": -0.92, "Ga": -0.15, "Al": 1.45}, "charges_of_unlike_sites_e": {"Fe1": -1.39, "Fe2": -0.68}, "mean_basin_volumes_Å3": {"Fe": 15.7, "Ga": 13.7, "Al": 7.5}}, "structure": {"cell": {"a": 2.735, "b": 3.383, "c": 8.187}, "sites": [["Fe", "1a", 0, 0, 0], ["Fe", "2q", 0, 0, 0.3342], ["Ga", "1h", 0.5, 0.5, 0.5], ["Al", "2t", 0.5, 0.5, 0.1663]], "relaxed_in": "r²SCAN", "starting_structure": "a calculated one from the Alexandria database"}, "ground_state": {"method": "r²SCAN", "program": "our DFT code", "energy_above_hull_meV_per_atom": 42, "magnetic_order": "antiferromagnetic"}, "notes_on_the_results": {"notes": ["The remaining notes are on the crystal's structure and ground state.", "The crystal's relaxation began in space group P4/mmm with 6 atoms in the primitive cell, and didn't keep that symmetry.", "Against the structure on which the magnetic orders were first compared, the lowest one's relaxation strains the crystal by up to 11.8%."]}, "run_times": {"this_property": ["Our DFT code, r²SCAN single point with Bader charges (12 atoms, 540 k-points, spin-polarised): 25 s on 16 vCPUs (AMD EPYC)."]}}